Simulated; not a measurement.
{"series": "CH2CHCCH2O* + O* → CHCHCCH2O* + OH*, on the clean faces of conductors", "what_changes": "the face", "about": "These values are gathered from the members' own records, and the series may have further members that aren't given here. A pair of members is compared in the methods that have both. The methods disagree on it if two put it in opposite orders, each by more than any stated margin, and it's otherwise too close to tell if one is within that margin. Signs are counted likewise. A percentage is null where the mean size is within the margin. Agreement between methods doesn't show that they're right.", "quantities": [{"quantity": "the reaction's energy, in eV", "methods_and_checks": ["Plane-wave PAW DFT. rev-vdW-DF2 made the structures and vibrations, from starts that learned potentials proposed, and r²SCAN+rVV10, optB88-vdW and RPBE are single points on those structures. optB88-vdW is close kin to rev-vdW-DF2, so their agreement shows little, and RPBE has no dispersion, so it binds large fragments too weakly. A star marks what is adsorbed. Each fragment is alone in its cell on a clean face, where a film that grows is crowded and rough. Energies are electronic, with no zero-point energy unless they say so. Against 9 binding energies of H, O and small molecules on Ru, Rh and Ir, derived from measurements, the mean absolute error was 0.33 eV (29% of the mean size) in rev-vdW-DF2, 0.49 (43%) in r²SCAN+rVV10, 0.33 (29%) in optB88-vdW and 0.29 (25%) in RPBE. In rev-vdW-DF2, all of them were too strong. RPBE's error is mostly that of NH₃ and two alkanes, which it binds too weakly or not at all. In rev-vdW-DF2, 7 differences between them of over 0.2 eV (0.61 on average) were 25% off, and 100% had the right sign. So rev-vdW-DF2 missed our pass mark (0.2 eV and 25%, with differences under 50% off and 85% right in sign). Trends between faces are barely tested. No measured case had a halogen, a precursor or a large ligand, or was on Mo or a compound."], "members": [{"member": "Ru(10-11)", "rev-vdW-DF2": 0.35, "r²SCAN+rVV10": 0.33, "optB88-vdW": 0.33, "RPBE": 0.39}, {"member": "Ru(10-15)", "rev-vdW-DF2": 0.0, "r²SCAN+rVV10": 0.0, "optB88-vdW": 0.03, "RPBE": 0.05}], "agreement": {"margin": 0.05, "all methods but RPBE": {"on_each_member's_sign": {"agree": 1, "disagree": 0, "too_close_to_tell": 1}, "on_each_pair's_order": {"agree": 1, "disagree": 0}}, "all methods": {"on_each_member's_sign": {"agree": 1, "disagree": 0, "too_close_to_tell": 1}, "on_each_pair's_order": {"agree": 1, "disagree": 0}}, "r²SCAN+rVV10 against rev-vdW-DF2": {"on_each_member's_sign": {"agree": 1, "disagree": 0, "too_close_to_tell": 1}, "on_each_pair's_order": {"agree": 1, "disagree": 0}, "mean_difference": -0.01, "mean_absolute_difference_as_percent_of_the_mean_size": 5.7, "mean_absolute_difference_in_changes_between_members_as_percent_of_their_mean_size": 5.7}, "optB88-vdW against rev-vdW-DF2": {"on_each_member's_sign": {"agree": 1, "disagree": 0, "too_close_to_tell": 1}, "on_each_pair's_order": {"agree": 1, "disagree": 0}, "mean_difference": 0.005, "mean_absolute_difference_as_percent_of_the_mean_size": 14.3, "mean_absolute_difference_in_changes_between_members_as_percent_of_their_mean_size": 14.3}, "RPBE against rev-vdW-DF2": {"on_each_member's_sign": {"agree": 1, "disagree": 0, "too_close_to_tell": 1}, "on_each_pair's_order": {"agree": 1, "disagree": 0}, "mean_difference": 0.045, "mean_absolute_difference_as_percent_of_the_mean_size": 25.7, "mean_absolute_difference_in_changes_between_members_as_percent_of_their_mean_size": 2.9}}}, {"quantity": "the barrier, as the rise from the reactants to the highest of them, the top and the products, in eV", "methods_and_checks": ["Plane-wave PAW DFT. rev-vdW-DF2 made the structures and vibrations, from starts that learned potentials proposed, and r²SCAN+rVV10, optB88-vdW and RPBE are single points on those structures. optB88-vdW is close kin to rev-vdW-DF2, so their agreement shows little, and RPBE has no dispersion, so it binds large fragments too weakly. A star marks what is adsorbed. Each fragment is alone in its cell on a clean face, where a film that grows is crowded and rough. Energies are electronic, with no zero-point energy unless they say so. Against 15 barriers of small molecules on Ru, Rh, Ir and NiAl, derived from measurements (three are those of functionals that match molecular beams, one of them RPBE), the mean absolute error was 0.41 eV (46% of the mean size) in rev-vdW-DF2, 0.50 (55%) in r²SCAN+rVV10, 0.35 (39%) in optB88-vdW and 0.16 (18%) in RPBE. On average rev-vdW-DF2 put the 7 from the gas 0.56 eV (77%) too low, the 5 splittings on the surface 0.29 eV (31%) too low and the 3 recombinations 0.28 eV (22%) too high. In rev-vdW-DF2, 29 differences between them of over 0.2 eV (0.87 on average) were 58% off, and 86% had the right sign. So rev-vdW-DF2 missed our pass mark (0.2 eV and 25%, with differences under 50% off and 85% right in sign). RPBE met it. Trends between faces are barely tested. No measured case had a halogen, a precursor or a large ligand, or was on Mo or a silicide."], "members": [{"member": "Ru(10-11)", "rev-vdW-DF2": 1.24, "r²SCAN+rVV10": 1.31, "optB88-vdW": 1.27, "RPBE": 1.3}, {"member": "Ru(10-15)", "rev-vdW-DF2": 1.41, "r²SCAN+rVV10": 1.5, "optB88-vdW": 1.49, "RPBE": 1.67}], "agreement": {"margin": 0.05, "all methods but RPBE": {"on_each_member's_sign": {"agree": 2, "disagree": 0}, "on_each_pair's_order": {"agree": 1, "disagree": 0}}, "all methods": {"on_each_member's_sign": {"agree": 2, "disagree": 0}, "on_each_pair's_order": {"agree": 1, "disagree": 0}}, "r²SCAN+rVV10 against rev-vdW-DF2": {"on_each_member's_sign": {"agree": 2, "disagree": 0}, "on_each_pair's_order": {"agree": 1, "disagree": 0}, "mean_difference": 0.08, "mean_absolute_difference_as_percent_of_the_mean_size": 6.0, "mean_absolute_difference_in_changes_between_members_as_percent_of_their_mean_size": 11.8}, "optB88-vdW against rev-vdW-DF2": {"on_each_member's_sign": {"agree": 2, "disagree": 0}, "on_each_pair's_order": {"agree": 1, "disagree": 0}, "mean_difference": 0.055, "mean_absolute_difference_as_percent_of_the_mean_size": 4.2, "mean_absolute_difference_in_changes_between_members_as_percent_of_their_mean_size": 29.4}, "RPBE against rev-vdW-DF2": {"on_each_member's_sign": {"agree": 2, "disagree": 0}, "on_each_pair's_order": {"agree": 1, "disagree": 0}, "mean_difference": 0.16, "mean_absolute_difference_as_percent_of_the_mean_size": 12.1, "mean_absolute_difference_in_changes_between_members_as_percent_of_their_mean_size": 117.6}}}]}